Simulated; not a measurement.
{"formula": "YBi2NiO6", "space_group": "R3", "property": "orbital make-up of the electronic states", "method": {"name": "r²SCAN+U (U = 2.4 eV on Ni), with Löwdin's projections of the states", "program": "our DFT code", "known_error": "In our tests on eleven compounds of Cr to Ni, VASP's U, which acts on other orbitals than our DFT code's, gave the d states 1 to 9 points more of the valence edge, in one made the lowest empty state another band's, and moved the d states' centre up by up to 0.4 eV and the anion's p down by up to 0.6 in the five where those were compared, while another choice of orbitals often changes a share by 10 to 60% of itself."}, "notes": ["Our DFT code projects the states on free atoms' orbitals, made orthogonal by Löwdin's method, and our own script averages over energy, so counts and shares are approximate.", "A shell's centre is the mean energy of the middle 80% of its filled states, over all its element's atoms, and its marks are the means around their 10% and 90% points. Its count includes its share of the bonds, so a formally empty shell has one too.", "What a shell has below the lowest energy that is counted, as in the 2s bands of N, O and F, is left out, so its count can be short.", "Energies are from the valence-band top, and states are counted down to −12 eV, or −17 for Bi 6s. A shell may have gaps between its marks, so its centre is a mean and needn't be a level. Weight in a distant band can pull a mark far out, and the centre too.", "The U lowers the filled states of the shell that it acts on and raises the empty ones, so these figures depend on its size.", "The shares of the highest filled and the lowest empty state are means over any states that are degenerate with them. Those within 0.3 eV can differ, since a flatter band nearby can outweigh that state.", "The rest of the states lies in shells that aren't named, such as most elements' outer s, or in no orbital, as between the atoms. Most metals' empty p shells aren't projected on, so their neighbours' counts and shares take in part of that weight.", "The d shell of Y is wide enough to take in part of the neighbours' states, so its weight in the filled states can be too high.", "These states are calculated without spin–orbit coupling, which would split Bi 6p.", "The remaining notes are on the crystal's structure and ground state.", "In our tests on oxides of divalent Mn or Ni, the gap in r²SCAN with a U was mostly too narrow, by up to 1.8 eV.", "r²SCAN+U can choose the wrong magnetic order, or give one to a crystal that really has none."], "caution": "The crystal's structure or ground state is in some doubt; see the notes after the results.", "values": {"filled_shells": {"Y 4d": {"electrons_per_atom": 1.2, "centre_eV": -3.53, "lower_mark_eV": -7.0, "upper_mark_eV": -1.3}, "Bi 6s": {"electrons_per_atom": 1.6, "centre_eV": -8.64, "lower_mark_eV": -10.4, "upper_mark_eV": -0.7}, "Bi 6p": {"electrons_per_atom": 1.3, "centre_eV": -4.14, "lower_mark_eV": -5.4, "upper_mark_eV": -2.2}, "Ni 3d": {"electrons_per_atom": 8.2, "centre_eV": -3.03, "lower_mark_eV": -5.4, "upper_mark_eV": -1.3}, "O 2p": {"electrons_per_atom": 5.0, "centre_eV": -2.87, "lower_mark_eV": -5.2, "upper_mark_eV": -1.0}}, "shares_within_0.3_eV_of_the_valence_band_top_percent": {"O 2p": 69, "Bi 6s": 19, "Ni 3d": 4, "Bi 6p": 3, "Y 4d": 2, "the rest": 2}, "shares_within_0.3_eV_of_the_conduction_band_bottom_percent": {"O 2p": 65, "Bi 6s": 21, "Bi 6p": 4, "Ni 3d": 4, "Y 4d": 3, "the rest": 4}, "shares_of_the_highest_filled_state_percent": {"O 2p": 68, "Bi 6s": 20, "Bi 6p": 5, "Ni 3d": 3, "Y 4d": 2, "the rest": 3}, "shares_of_the_lowest_empty_state_percent": {"O 2p": 64, "Bi 6s": 22, "Bi 6p": 4, "Ni 3d": 4, "Y 4d": 3, "the rest": 3}}, "structure": {"cell": {"a": 5.719, "c": 14.776}, "sites": [["Y", "3a", 0, 0, 0], ["Bi", "3a", 0, 0, 0.2144], ["Bi", "3a", 0, 0, 0.7256], ["Ni", "3a", 0, 0, 0.5113], ["O", "9b", 0.0155, 0.726, 0.6058], ["O", "9b", 0.0207, 0.4038, 0.778]], "relaxed_in": "r²SCAN+U (U = 2.4 eV on Ni)", "starting_structure": "a calculated one from the Alexandria database"}, "ground_state": {"method": "r²SCAN+U", "program": "our DFT code", "energy_above_hull_meV_per_atom": 143, "magnetic_order": "antiferromagnetic", "kind_of_order_is_decided_in_this_method": false}, "notes_on_the_results": {"notes": ["The remaining notes are on the crystal's structure and ground state.", "The magnetic order is undecided, since the lowest states are too close to rank with confidence.", "The gap depends on the order: in r²SCAN+U and on the same k-points, another state, with a net moment of 3.0 μB per formula unit, has a gap that is 0.06 eV narrower.", "The electrons with a U may settle in several states, and this is the lowest that a search found in this cell."]}, "run_times": {"this_property": ["Our DFT code, r²SCAN+U single point with density of states (20 atoms, 6×6×6 k-mesh, 12×12×12 k-mesh for the density of states, spin-polarised): 3.5 min on 16 vCPUs (AMD EPYC)."]}}